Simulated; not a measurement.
{"formula": "YSc2Se4", "space_group": "P2/m", "property": "plasma frequency and Fermi velocity", "method": {"name": "r²SCAN", "program": "The DFT code and BoltzTraP2 26.3.1", "known_error": "In our tests on 28 metals, its plasma frequencies missed the measured ones by 13% in the median and were mostly too high, most of all in the magnets Fe and FeSn, at 1.7 and 2.6 times the measured."}, "notes": ["BoltzTraP2 interpolated the bands from 2439 irreducible k-points. The sums over the Fermi surface are at 300 K, without spin–orbit coupling. The plasma frequency is Drude's, unscreened. All electrons are taken to have one mean free path λ, which isn't calculated. Correlations that make electrons heavier are left out."], "values": {"plasma_frequency_eV": 3.35, "rms_fermi_velocity_1e5_m_per_s": 6.01, "resistivity_times_mean_free_path_1e-16_ohm_m2": 26.8, "lowest_plasma_frequency_eV": 2.93, "highest_plasma_frequency_eV": 3.62, "resistivity_times_mean_free_path_along_best_axis_1e-16_ohm_m2": 24.2, "resistivity_times_mean_free_path_along_worst_axis_1e-16_ohm_m2": 31.7}, "structure": {"cell": {"a": 6.673, "b": 3.916, "c": 6.878, "beta": 108.02}, "sites": [["Y", "1a", 0, 0, 0], ["Sc", "1f", 0, 0.5, 0.5], ["Sc", "1g", 0.5, 0, 0.5], ["Se", "2m", 0.2445, 0, 0.7328], ["Se", "2n", 0.2613, 0.5, 0.2587]], "relaxed_in": "r²SCAN", "starting_structure": "a calculated one from the Alexandria database"}, "ground_state": {"method": "r²SCAN", "program": "dft", "energy_above_hull_meV_per_atom": 2, "magnetic_order": "none"}, "notes_on_the_results": {"notes": ["The plasma frequency is 3.62 eV along b, 3.46 at 8° from [101] and 2.93 at 6° from [10−1], with a root mean square of 3.35. On their own k-mesh, these sums have 0.29 states per eV and atom at the Fermi level.", "The resistivity times λ is 24.2 × 10⁻¹⁶ Ω m² along b, 25.4 at 9° from [101] and 31.7 at 7° from [10−1], with a harmonic mean of 26.8."]}, "run_times": {"this_property": ["r²SCAN single point with band energies, 7 runs (7 atoms, 250 k-points): from 9 s (bands at 126 k-points) to 40 s (bands at 2,439 k-points) on 16 vCPUs (AMD EPYC), summing to 1.8 min.", "BoltzTraP2, band interpolation and Boltzmann transport, 4 runs (7 atoms, 2 bands): from 3 s (126 irreducible k-points) to 31 s (2,439 irreducible k-points) on 4 vCPUs (AMD EPYC), summing to 44 s.", "Together these used 32 vCPU-minutes."]}}